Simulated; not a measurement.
{"formula": "Cs2Ba3(P2O7)2", "space_group": "P2_12_12_1", "property": "cell", "units": {"volume": "Å³ per atom", "a": "Å", "b": "Å", "c": "Å"}, "notes": ["A calculated cell leaves out zero-point and thermal expansion, unless its method names them.", "The starting structure is a measured one from the Crystallography Open Database, with 92 atoms in the primitive cell.", "A method without structure_from relaxed the crystal itself. Its time sums all of its runs on this crystal, with any search of magnetic orders. A method with structure_from starts from that ground state, whose runs its time leaves out, and so does one with relaxed_again_from, which then relaxes the crystal by its own method. Runs on elements and free atoms, which many crystals share, are mostly left out too. Machines differ, so like runs' times can differ severalfold. K-points are counted before symmetry."], "calculated": {"the local density approximation": [{"method": "LDA", "program": "our DFT code", "values": {"volume": 16.62, "a": 8.863, "b": 9.373, "c": 18.405}, "vCPU_hours": 1.9, "longest_run": "Our DFT code, LDA single point with band energies (92 atoms, 8 k-points, bands at 28 k-points): 2.1 min on 16 vCPUs (Intel Xeon)"}], "GGAs": [{"method": "AM05", "program": "VASP 6.6.1", "values": {"volume": 17.96, "a": 8.978, "b": 9.789, "c": 18.796}}, {"method": "BLYP", "program": "our DFT code", "values": {"volume": 19.19, "a": 9.165, "b": 10.052, "c": 19.159}, "vCPU_hours": 3.3, "longest_run": "Our DFT code, BLYP single point with band energies (92 atoms, 8 k-points, bands at 33 k-points): 3.0 min on 16 vCPUs (Intel Xeon)"}, {"method": "PBE", "program": "VASP 6.6.1", "values": {"volume": 18.44, "a": 9.06, "b": 9.873, "c": 18.968}}, {"method": "PBE", "program": "our DFT code", "values": {"volume": 18.46, "a": 9.062, "b": 9.881, "c": 18.965}, "vCPU_hours": 2.5, "longest_run": "Our DFT code, PBE single point with band energies (92 atoms, 8 k-points, bands at 33 k-points): 3.3 min on 16 vCPUs (Intel Xeon)"}, {"method": "PBEsol", "program": "our DFT code", "values": {"volume": 17.48, "a": 8.947, "b": 9.625, "c": 18.675}, "vCPU_hours": 1.8, "longest_run": "Our DFT code, PBEsol single point with band energies (92 atoms, 8 k-points, bands at 28 k-points): 2.8 min on 16 vCPUs (Intel Xeon)"}, {"method": "PBEsol", "program": "VASP 6.6.1", "values": {"volume": 17.48, "a": 8.949, "b": 9.623, "c": 18.68}}, {"method": "revPBE", "program": "our DFT code", "values": {"volume": 19.34, "a": 9.149, "b": 10.109, "c": 19.24}, "vCPU_hours": 2.6, "longest_run": "Our DFT code, revPBE single point with band energies (92 atoms, 8 k-points, bands at 33 k-points): 4.2 min on 16 vCPUs (Intel Xeon)"}, {"method": "RPBE", "program": "our DFT code", "values": {"volume": 19.59, "a": 9.18, "b": 10.152, "c": 19.339}, "vCPU_hours": 3.1, "longest_run": "Our DFT code, RPBE single point (92 atoms, 24 k-points): 3.4 min on 16 vCPUs (Intel Xeon)"}], "GGAs with dispersion forces": [{"method": "BEEF-vdW", "program": "VASP 6.6.1", "values": {"volume": 18.67, "a": 9.11, "b": 9.881, "c": 19.078}}, {"method": "optB86b-vdW", "program": "VASP 6.6.1", "values": {"volume": 17.54, "a": 9.004, "b": 9.554, "c": 18.757}}, {"method": "optB88-vdW", "program": "VASP 6.6.1", "values": {"volume": 17.65, "a": 9.024, "b": 9.584, "c": 18.781}}, {"method": "PBE+D3", "program": "our DFT code", "values": {"volume": 17.82, "a": 9.011, "b": 9.67, "c": 18.809}, "vCPU_hours": 1.5, "longest_run": "Our DFT code, PBE+D3 single point with band energies (92 atoms, 8 k-points, bands at 28 k-points): 80 s on 16 vCPUs (Intel Xeon)"}, {"method": "rev-vdW-DF2", "program": "VASP 6.6.1", "values": {"volume": 17.63, "a": 9.011, "b": 9.589, "c": 18.771}}, {"method": "revPBE+D3", "program": "our DFT code", "values": {"volume": 18.11, "a": 9.037, "b": 9.748, "c": 18.914}, "vCPU_hours": 2.2, "longest_run": "Our DFT code, revPBE+D3 single point (92 atoms, 8 k-points, spin-polarised): 2.6 min on 16 vCPUs (Intel Xeon)"}, {"method": "rVV10", "program": "VASP 6.6.1", "values": {"volume": 17.81, "a": 9.058, "b": 9.611, "c": 18.824}}, {"method": "vdW-DF-cx", "program": "VASP 6.6.1", "values": {"volume": 17.48, "a": 8.986, "b": 9.552, "c": 18.739}}, {"method": "vdW-DF2", "program": "VASP 6.6.1", "values": {"volume": 18.74, "a": 9.187, "b": 9.817, "c": 19.115}}, {"method": "vdW-DF3-opt2", "program": "VASP 6.6.1", "values": {"volume": 17.47, "a": 8.998, "b": 9.542, "c": 18.725}}], "meta-GGAs": [{"method": "LAK", "program": "VASP 6.6.1", "values": {"volume": 17.85, "a": 9.044, "b": 9.64, "c": 18.842}}, {"method": "MS2", "program": "VASP 6.6.1", "values": {"volume": 17.78, "a": 8.972, "b": 9.702, "c": 18.792}}, {"method": "revTPSS", "program": "VASP 6.6.1", "values": {"volume": 18.03, "a": 9.017, "b": 9.752, "c": 18.869}}, {"method": "r²SCAN", "program": "our DFT code", "values": {"volume": 17.77, "a": 9.017, "b": 9.641, "c": 18.807}, "vCPU_hours": 1.6, "longest_run": "Our DFT code, r²SCAN single point with band energies (92 atoms, 8 k-points, bands at 9 k-points): 88 s on 16 vCPUs (AMD EPYC)"}, {"method": "r²SCAN", "program": "VASP 6.6.1", "values": {"volume": 17.77, "a": 9.014, "b": 9.64, "c": 18.808}}, {"method": "r²SCAN+D3", "program": "our DFT code", "values": {"volume": 17.47, "a": 8.99, "b": 9.553, "c": 18.721}, "vCPU_hours": 2.1, "longest_run": "Our DFT code, r²SCAN+D3 single point (92 atoms, 24 k-points): 2.7 min on 16 vCPUs (Intel Xeon)"}, {"method": "r²SCAN+D4", "program": "our DFT code", "values": {"volume": 17.54, "a": 8.995, "b": 9.573, "c": 18.737}, "vCPU_hours": 4.8, "longest_run": "Our DFT code, r²SCAN+D4 single point with band energies (92 atoms, 8 k-points, bands at 28 k-points): 5.5 min on 16 vCPUs (Intel Xeon)"}, {"method": "r²SCAN+rVV10", "program": "our DFT code", "values": {"volume": 17.36, "a": 8.981, "b": 9.513, "c": 18.692}, "vCPU_hours": 3.3, "longest_run": "Our DFT code, r²SCAN+rVV10 single point with band energies (92 atoms, 8 k-points, bands at 28 k-points): 5.4 min on 16 vCPUs (Intel Xeon)"}], "hybrid functionals": [{"method": "B3LYP", "program": "our DFT code", "values": {"volume": 18.58, "a": 9.087, "b": 9.914, "c": 18.978}, "vCPU_hours": 9.6, "longest_run": "Our DFT code, B3LYP relaxation (92 atoms, 4 k-points, 8 steps): 11 min on 32 vCPUs (Intel Xeon)"}, {"method": "HSE06", "program": "our DFT code", "values": {"volume": 18.01, "a": 9.004, "b": 9.775, "c": 18.827}, "vCPU_hours": 4.0, "longest_run": "Our DFT code, HSE06 relaxation (92 atoms, 4 k-points, 6 steps): 2.8 min on 32 vCPUs (AMD EPYC)"}, {"method": "HSE06", "program": "VASP 6.6.1", "values": {"volume": 17.97, "a": 9, "b": 9.757, "c": 18.828}}, {"method": "HSE06+D3", "program": "our DFT code", "values": {"volume": 17.21, "a": 8.935, "b": 9.522, "c": 18.606}, "vCPU_hours": 7.6, "longest_run": "Our DFT code, r²SCAN+rVV10 single point with band energies (92 atoms, 8 k-points, bands at 28 k-points): 4.5 min on 16 vCPUs (Intel Xeon)"}, {"method": "HSEsol", "program": "our DFT code", "values": {"volume": 17.31, "a": 8.923, "b": 9.594, "c": 18.604}, "vCPU_hours": 69, "longest_run": "Our DFT code, HSEsol relaxation (92 atoms, 4 k-points, 11 steps): 1.9 h on 32 vCPUs (Intel Xeon)"}, {"method": "PBE0", "program": "our DFT code", "values": {"volume": 17.99, "a": 8.999, "b": 9.774, "c": 18.814}, "vCPU_hours": 5.4, "longest_run": "Our DFT code, PBE0 relaxation (92 atoms, 4 k-points, 7 steps): 4.8 min on 32 vCPUs (Intel Xeon)"}, {"method": "r²SCAN0", "program": "our DFT code", "values": {"volume": 17.57, "a": 8.981, "b": 9.612, "c": 18.722}, "vCPU_hours": 8.0, "longest_run": "Our DFT code, r²SCAN0 relaxation (92 atoms, 4 k-points, 7 steps): 6.5 min on 32 vCPUs (Intel Xeon)"}, {"method": "r²SCANh", "program": "our DFT code", "values": {"volume": 17.69, "a": 9.003, "b": 9.63, "c": 18.772}, "vCPU_hours": 7.9, "longest_run": "Our DFT code, r²SCANh relaxation (92 atoms, 4 k-points, 6 steps): 7.4 min on 32 vCPUs (Intel Xeon)"}]}, "without_a_value": [{"methods": ["SCAN in VASP", "r²SCAN in ABINIT"], "why": "It gave no result. It was stopped before it finished."}, {"methods": ["r²SCAN-L in VASP"], "why": "Our set-up doesn't run it."}, {"methods": ["OFR2 in VASP"], "why": "Our set-up doesn't run it."}]}